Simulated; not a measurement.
{"formula": "Y2Zn3Ga", "space_group": "Pmm2", "property": "relaxed structure and formation energy", "method": {"name": "r²SCAN", "program": "dft", "known_error": "On alloys and other crystals with few anions or none in our tests, it missed measured formation enthalpies by 0.05 eV per atom and volumes by 1.5% on average. Its competing phases and elements may have used one too. Put on one zero, their energies agreed within 0.13 meV per atom in nine of ten, but about one magnetic run in fifty ended in another state."}, "notes": ["A learned potential took the relaxation's first steps, and DFT finished it. No distortion of lower symmetry was looked for, except any that an order of spins or orbitals brings, so the crystal may be unstable against one.", "The hull is built from a list of measured and predicted phases of these elements, in the same method. Most of those were relaxed by a learned potential and then loosely by DFT, which in a few left the potential's cell as it was.", "In our tests the cohesive energies of 22 transition metals missed by 0.4 eV per atom on average, and a compound carries its elements' errors in proportion.", "The states at the Fermi level are averaged over about 0.1 eV.", "A label such as Y1 counts that element's sites, in the structure's order.", "Our list of phases has no other structure of this formula, so none was compared."], "structure": {"cell": {"a": 3.613, "b": 4.379, "c": 7.594}, "sites": [["Y", "1a", 0, 0, 0], ["Y", "1b", 0, 0.5, 0.4995], ["Zn", "1c", 0.5, 0, 0.3318], ["Zn", "1c", 0.5, 0, 0.6632], ["Zn", "1d", 0.5, 0.5, 0.1697], ["Ga", "1d", 0.5, 0.5, 0.8344]], "relaxed_in": "r²SCAN", "before_relaxation": {"source": "a calculated one from the Alexandria database", "space_group": "Pmm2", "cell": {"a": 3.564, "b": 4.454, "c": 7.697}, "sites": [["Y", "1a", 0, 0, 0], ["Y", "1b", 0, 0.5, 0.5004], ["Zn", "1c", 0.5, 0, 0.3312], ["Zn", "1c", 0.5, 0, 0.6637], ["Zn", "1d", 0.5, 0.5, 0.1704], ["Ga", "1d", 0.5, 0.5, 0.8347]]}}, "values": {"formation_energy_eV_per_atom": -0.544, "energy_above_hull_meV_per_atom": 21, "cohesive_energy_eV_per_atom": 3.13, "band_gap_eV": 0.0, "states_at_fermi_level_per_eV_per_atom": 0.57, "unenhanced_sommerfeld_coefficient_mJ_per_K2_per_mol_of_atoms": 1.34, "density_g_per_cm3": 6.13, "volume_Å3_per_atom": 20.03, "magnetic_order": "none", "dimensions_of_bonding": 3, "is_polar": true, "nearest_neighbours_Å": {"Zn–Zn": 2.51, "Zn–Ga": 2.55, "Y–Zn": 3.09}, "neighbours": {"Y1": "8 Zn (2 at 3.10, 4 at 3.12 and 2 at 3.13 Å), 4 Ga at 3.10 Å and 2 Y at 3.61 Å", "Y2": "10 Zn (2 at 3.09, 4 at 3.10 and 4 at 3.11 Å), 2 Ga at 3.12 Å and 2 Y at 3.61 Å", "Zn1": "3 Zn (2 at 2.51 and 1 at 2.52 Å) and 6 Y (2 at 3.10 and 4 at 3.11 Å)", "Zn2": "1 Zn at 2.52 Å, 2 Ga at 2.55 Å and 6 Y (4 at 3.10 and 2 at 3.13 Å)", "Zn3": "2 Zn at 2.51 Å, 1 Ga at 2.55 Å and 6 Y (2 at 3.09 and 4 at 3.12 Å)", "Ga": "3 Zn at 2.55 Å and 6 Y (4 at 3.10 and 2 at 3.12 Å)"}, "shortest_distances_of_other_pairs_Å": {"Ga–Ga": 3.61}, "lowest_mixture_of_other_formulas": [{"formula": "YZn2", "space_group": "Imma", "share_of_atoms": 0.5, "formation_energy_eV_per_atom": -0.453, "structure_is_by_analogy": true}, {"formula": "YZnGa", "space_group": "P6_3mc", "share_of_atoms": 0.5, "formation_energy_eV_per_atom": -0.677, "structure_is_by_analogy": true}], "energy_above_that_mixture_meV_per_atom": 21}, "notes_on_the_results": {"notes": ["The formation energy is relative to hcp Y (ferromagnetic in r²SCAN, unlike the real metal; the moments lower it by about 40 meV per atom), hcp Zn and α-Ga.", "The relaxed crystal is itself among the listed phases, one from Alexandria.", "No lower state came from starting with parallel or opposed spins."]}, "run_times": {"relaxation_and_ground_state": ["The learned potential PET-MAD, first guess at the structure, which DFT may not use (6 atoms): 12 s on 4 vCPUs (AMD EPYC).", "r²SCAN single point, 11 runs: from 10 s (6 atoms, 288 k-points, light settings) to 27 s (6 atoms, 770 k-points) on 4 vCPUs (AMD EPYC), summing to 3.6 min.", "r²SCAN single point, 2 runs (12 atoms, spin-polarised, light settings): 14 s (144 k-points) and 14 s (126 k-points) on 16 vCPUs (AMD EPYC).", "r²SCAN relaxation (6 atoms, 320 k-points, 5 steps): 27 s on 4 vCPUs (AMD EPYC).", "r²SCAN relaxation (6 atoms, 770 k-points, 4 steps): 14 s on 16 vCPUs (AMD EPYC).", "r²SCAN single point with band energies (6 atoms, 378 k-points, bands at 324 k-points): 13 s on 16 vCPUs (AMD EPYC).", "Together these used 32 vCPU-minutes."]}}